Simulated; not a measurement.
{"formula": "La3CoSiS7", "space_group": "P6_3", "property": "effective masses", "method": {"name": "r²SCAN without spin–orbit coupling or phonons, as the bare bands' conductivity masses, averaged over each edge's carriers at 300 K", "program": "The DFT code and BoltzTraP2 26.3.1", "known_error": "We have no test on magnets or on bands as narrow as its holes', whose masses depend strongly on the functional, and whose real carriers often hop as small polarons."}, "notes": ["A carrier's mass is the harmonic mean over directions.", "The distance to the next band is the least at one k-point, among the states within 0.1 eV of the edge.", "The moments are held in their order, which a real crystal may have lost at 300 K. Another order, even of nearly the same energy, can halve or double a heavy mass.", "Values are capped at 50 mₑ. A heavier mass is only rough, and the interpolation's noise can make it far too light.", "The remaining notes are on the crystal's structure and ground state.", "r²SCAN can choose the wrong magnetic order, or give one to a crystal that really has none."], "caution": "Some of these results are doubtful; see the notes after them.", "values": {"electron_mass_mₑ": 0.99, "electron_masses_by_direction_mₑ": {"in the ab plane": 1.4, "along c": 0.64}, "electron_density_of_states_mass_mₑ": 1.5, "effective_density_of_conduction_states_at_300_K_per_cm3": 4.8e+19, "conduction_bottom_at": "K", "distance_to_the_next_conduction_band_of_its_spin_eV": 0.5, "hole_mass_mₑ": 4.3, "hole_masses_by_direction_mₑ": {"in the ab plane": "over 50", "along c": 1.4}, "hole_density_of_states_mass_mₑ": 7.6, "effective_density_of_valence_states_at_300_K_per_cm3": 5.3e+20, "valence_top_at": "Γ", "distance_to_the_next_valence_band_of_its_spin_eV": 0.28}, "structure": {"cell": {"a": 10.337, "c": 5.759}, "sites": [["La", "6c", 0.1236, 0.3555, 0], ["Co", "2a", 0, 0, 0.2572], ["Si", "2b", "1/3", "2/3", 0.584], ["S", "2b", "1/3", "2/3", 0.2205], ["S", "6c", 0.0816, 0.2361, 0.4836], ["S", "6c", 0.1152, 0.5898, 0.7216]], "relaxed_in": "r²SCAN", "starting_structure": "a calculated one from the Materials Project"}, "ground_state": {"method": "r²SCAN", "program": "dft", "energy_above_hull_meV_per_atom": 9, "magnetic_order": "antiferromagnetic"}, "notes_on_the_results": {"notes": ["The valence band comes within 0.02 eV of its top at K too.", "Holes, whose edge lies at Γ: 1700 mₑ in the ab plane and 1.43 along c, with a harmonic mean of 4.28. Their band comes within 0.02 eV of that edge at K, where the gap counts as direct. Their density-of-states mass, with all bands and valleys, is 7.60 mₑ. At the edge's own wavevector, the next band of its spin lies 0.33 eV lower. Among the states within 0.1 eV of the edge, that vertical distance falls to about 0.28 eV.", "The gap of these bands, 0.60 eV, is well under HSE06's, 1.60, but HSE06 can overstate the gaps of such compounds, so either may be the nearer.", "The real crystal may be a metal, without these band edges.", "The remaining notes are on the crystal's structure and ground state.", "Without a U, the gap in r²SCAN of a compound with moments on an open d shell can be several times too narrow."]}, "run_times": {"this_property": ["r²SCAN single point with band energies, 5 runs (24 atoms, 112 k-points, spin-polarised): from 67 s (bands at 22 k-points) to 5.4 min (bands at 320 k-points) on 16 vCPUs (AMD EPYC), summing to 16 min.", "BoltzTraP2, band interpolation and Boltzmann transport (24 atoms, 8 bands, 289 irreducible k-points): 3 s on 4 vCPUs (AMD EPYC).", "Together these used 4.4 vCPU-hours."]}}